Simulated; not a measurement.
{"property": "binding of a point defect to a dislocation", "host": "GaN", "host_structure": "wurtzite", "dislocation": "perfect basal screw dislocation", "burgers_vector": "1/3⟨11-20⟩, 3.18 Å long", "line": "⟨11-20⟩", "form": "shuffle set, in the middle of a six-membered ring (rings as seen along the line)", "defect": "Cu in place of Ga", "series": ["Substitutes for Ga, and its vacancy, at the perfect basal screw dislocation (shuffle set) in GaN, by defect", "Cu in place of Ga at the dislocations of GaN, by dislocation"], "definition": "The defect's energy in the perfect crystal less that at its best place found at the core, each over the same cell without it, so that a positive value means attraction. The defect is defined by the atoms added and removed, and may take any shape. The main value has the Fermi level at the middle of each method's own gap, and on each side the charge that HSE06 makes stable there, among those found. The cores' own bands keep their filling.", "cell": "A periodic cell of 576 atoms, 12.7 Å long along the line, has two straight dislocations of opposite sign. Each lies 16 Å from the nearest other, and the cell was strained to cancel its mean stress, except along the line. They were begun undissociated, and the cell is too small for widely split partials. One dislocation takes the defect.", "method": "Plane-wave PAW DFT in our DFT code, at 0 K, with no vibrations or spin–orbit coupling. Every run has a cutoff of 330 eV (the middle of its fade, and below the program's default for many elements) and Gaussian smearing of 0.01 eV. r²SCAN relaxed the structures, at its own lattice. The values in HSE06 and a dielectric-dependent r²SCAN hybrid (18.4% exact exchange, which is 1/ε∞ in r²SCAN) are single points on those. Each supercell's energy follows our DFT code's search for lower electronic states, magnetic ones included. The reference is a perfect supercell of 576 atoms with the same length along the line. Forces are under 0.02 eV/Å, at the k-point (¼, ¼, ¼). Charged cells have Kumagai and Oba's correction, with r²SCAN's static permittivity (a mean of 9.9), and the two cells are aligned by the potential at the atoms farthest from the cores. A charge counts only where our own test finds its carriers bound to the defect, and not spread through the cell or along a core. A carrier that only a hybrid's own relaxation would trap is missed.", "search": "At the core the learned potential PET-MAD made 57 relaxations, from unlike sites and from random leaps. At each charge of the main search another learned potential relaxed 35 starts. DFT relaxed 17 structures: the lowest of those and some sites picked for their strain or bonding, and at other charges its own lowest and some with a bond opened. The perfect crystal was searched likewise, with 7 in DFT.", "known_errors": "This kind of calculation missed its small check against measurements. In Si, r²SCAN binds neutral O 44% and neutral B 90% more strongly than measured, and neutral Au 53% more weakly, though measurements average over sites. A weaker check of sites, mostly against images of nitride alloys, passed with 9 of 10: in eight cases in GaN, AlN and diamond (four from one experiment) r²SCAN puts the solute on the observed side of the core, as its size alone would, and in GaN it picks the dislocation that gathers more Al, but not the one that gathers more Mg. Binding energies in other hosts, and the charge levels, are unchecked. In 15 repeats, a cell with 1.8 times the atoms changed r²SCAN's binding by 0.025 eV (3%) on average, and by up to 0.08 eV (20%) for a charged dopant in GaAs. In 5, a longer line changed it by 0.016 eV (1%) on average. In 29 random cases, two searches from different seeds, one twice as wide and neither with exchanges of atoms, gave main values within 0.05 eV in 25. For a vacancy and an interstitial in SiC they differed by 0.6 and 0.7 eV (19 and 66%). In 6 cases the energy at some charge differed by over 0.1 eV, so the other charges and the levels are less sure. On 67 bindings in 14 semiconductors, r²SCAN in VASP differed by 0.024 eV (2%) on average, and at most by 0.18 eV (43%), for Cu in InP. That leaves out five in which VASP ended in another spin state, and those in which it gave no value. In 58 tests of r²SCAN, PBEsol and RPBE on small cells, these settings gave forces within 0.5% of those at 600 eV with the default cores.", "charge": {"at_the_core": -1, "in_the_perfect_crystal": -1}, "binding_energy_eV": {"r²SCAN": 1.28, "HSE06": 1.2, "dielectric-dependent r²SCAN hybrid": 1.2}, "agreement": "All find attraction. They span 0.08 eV, or 7% of their mean size.", "by_charge": {"+2": {"r²SCAN at the core": "leaves holes in a band", "r²SCAN in the perfect crystal": "leaves holes in a band"}, "+1": {"r²SCAN at the core": "4 N at 1.96–2.10 Å, 1.0 μB, but not stable while the clean core is neutral, so the core itself may hold these carriers", "r²SCAN in the perfect crystal": "4 N at 1.95–1.96 Å, 3.0 μB"}, "0": {"r²SCAN at the core": "4 N at 1.97–2.10 Å, 0.0 μB", "r²SCAN in the perfect crystal": "4 N at 1.96–1.99 Å, 2.0 μB", "binding_eV": {"r²SCAN": 1.22, "HSE06": 1.18}}, "−1": {"r²SCAN at the core": "4 N at 2.01–2.16 Å, 1.0 μB", "r²SCAN in the perfect crystal": "4 N at 1.96–2.04 Å, 1.0 μB", "binding_eV": {"r²SCAN": 1.28, "HSE06": 1.2}}, "−2": {"r²SCAN at the core": "4 N + 1 Ga at 2.02–2.48 Å, 0.0 μB, but not stable while the clean core is neutral, so the core itself may hold these carriers", "r²SCAN in the perfect crystal": "4 N at 2.03–2.09 Å, 0.0 μB"}}, "charge_levels": {"about": "Transitions between the charges that count, in eV above the perfect crystal's valence edge, so with no shallow, hydrogen-like ones. HSE06 has only the charges that r²SCAN makes stable in or near its gap, at the core or in the crystal. The core's are given only within the window in which the clean core stays neutral, as judged by the clean array's bands and by opening a bond to trap two carriers, with like trials of one. Here it's narrowed by a deeper trap, which separate runs found by relaxing a guest's charged form without the guest.", "r²SCAN": {"crystal's_gap": 2.37, "in_the_perfect_crystal": {"+1/0": 0.18, "0/−1": 0.94, "−1/−2": 2.28}, "window": [0.16, 2.15], "at_the_core": {"0/−1": 0.87}, "binding_eV_with_the_Fermi_level_at_the_window's_ends": [1.2, 1.28]}, "HSE06": {"crystal's_gap": 3.21, "in_the_perfect_crystal": {"+1/0": 0.3, "0/−1": 1.01, "−1/−2": 2.91}, "window": [0.24, 2.98], "at_the_core": {"0/−1": 0.99}, "binding_eV_with_the_Fermi_level_at_the_window's_ends": [1.12, 1.16]}}, "by_place": {"about": "r²SCAN's binding at each unlike place that it relaxed, with the charge 0 there and in the perfect crystal.", "columns": ["x from the core's middle (Å)", "y", "the clean site's volume (% over the crystal's)", "nearest atoms", "binding (eV)"], "rows": [[1.0, -0.8, 2.1, "4 N at 1.97–2.10 Å, with 0 μB, for 2 in the crystal", 1.22], [-0.8, 1.7, 2.1, "4 N at 1.93–2.16 Å", 0.99], [-2.1, -0.5, 0.2, "3 N at 1.85–1.87 Å, with 0 μB, for 2 in the crystal", 0.75], [2.0, 1.8, -0.8, "4 N at 1.97–2.05 Å, with 0 μB, for 2 in the crystal", 0.71], [7.5, -8.6, 0.0, "4 N at 1.96–1.99 Å", 0.01, "between the dislocations"]]}, "structures_in_r²SCAN": {"about": "Of the main states. Atoms are given in Å from the guest, with z along the line, and at the core y normal to (0001). The crystal's nearest neighbours are 1.95 Å apart. A Löwdin charge depends on its basis, and suits only a comparison of the two places.", "clean_core": {"period_ang": 3.18, "in_6.37_ang_of_line": {"rings_of_3_4_5_or_7_atoms": {}, "atoms_without_their_four_usual_neighbours": {}}, "shortest_and_longest_bonds_ang": {"Ga–N": [1.9, 2.14]}, "least_and_greatest_bond_angle_deg": [91, 130]}, "at_the_core": {"ang_from_the_core's_middle": 1.3, "clean_site's_Voronoi_volume_percent_over_the_crystal's": 2.1, "clean_site's_neighbours": {"N": 4}, "electron's_potential_energy_at_the_clean_site_over_the_far_atoms'_eV": -0.34, "nearest_atoms": "4 N at 2.01–2.16 Å", "ang_off_its_site": 0.02, "host_atoms_that_moved_over_0.3_bonds": 0, "Lowdin_charge_e": 1.16, "moment_added_to_the_cell_muB": 1.0, "guest's_Hirshfeld_moment_muB": 0.52, "charge_correction_eV": 0.09, "atoms": ["Cu 0.00 0.00 0.00", "N 1.03 -0.62 1.62", "N 0.96 -0.72 -1.63", "N -0.10 1.97 0.85", "N -1.84 -0.63 -0.94", "Ga 0.87 2.50 -0.79", "Ga -2.74 0.03 0.58", "N -1.77 -0.63 2.37", "Ga 0.94 -2.54 1.40", "Ga 2.73 -0.03 -1.37", "N -0.08 1.91 -2.43", "Ga -0.05 -0.03 -3.14", "Ga 0.00 0.01 3.15", "Ga -1.82 -2.54 -0.63", "N -0.01 -3.24 -0.22", "Ga 0.95 -2.62 -1.77", "Ga 2.79 0.00 1.81", "N -2.86 1.94 -0.05", "N 2.72 1.92 -1.01", "Ga -1.85 2.59 1.43"]}, "in_the_perfect_crystal": {"nearest_atoms": "4 N at 1.96–2.04 Å", "ang_off_its_site": 0.02, "host_atoms_that_moved_over_0.3_bonds": 0, "Lowdin_charge_e": 1.22, "moment_added_to_the_cell_muB": 1.0, "guest's_Hirshfeld_moment_muB": 0.61, "charge_correction_eV": 0.1, "atoms": ["Cu 0.00 0.00 0.00", "N -0.92 -0.66 1.60", "N 0.00 2.03 0.00", "N -0.96 -0.69 -1.66", "N 1.92 -0.69 0.00", "Ga -2.73 -0.01 1.56", "Ga 0.02 -0.01 3.15", "Ga -0.90 -2.59 1.56", "Ga -0.91 2.57 -1.58", "Ga 1.83 2.57 0.00", "Ga -0.91 2.59 1.57", "Ga 2.75 -0.02 -1.58", "Ga -2.73 -0.02 -1.61", "Ga 0.00 -0.02 -3.17", "Ga 2.76 -0.02 1.57", "Ga 1.85 -2.59 -0.01", "Ga -0.91 -2.59 -1.61", "N 0.01 -3.25 -0.02"]}}, "run_times": ["r²SCAN relaxation of the host alone in the dipole's cell, with a search for lower electronic states, in our DFT code (576 atoms): 417 s on 32 vCPUs (AMD EPYC).", "a search of a defect's sites and shapes, with the learned potential PET-MAD, 2 runs (576 atoms): 259 to 701 s each on 16 vCPUs (AMD EPYC).", "r²SCAN relaxation of the defect in the dipole's cell, with a search for lower electronic states, in our DFT code, 17 runs (576 atoms): 42 to 304 s each on one H100.", "relaxations with a learned potential, and not DFT, 10 runs (576 atoms): 4 to 10 s each on one shared H100.", "HSE06 single point of the defect in the dipole's cell, with a search for lower electronic states, in our DFT code, 4 runs (576 atoms): 72 to 357 s each on one H100.", "HSE06 single point of the host alone in the dipole's cell, with a search for lower electronic states, in our DFT code (576 atoms): 57 s on one H200.", "r²SCAN relaxation of carriers that the clean core traps, in the dipole's cell, with a search for lower electronic states, in our DFT code, 4 runs (576 atoms): 450 to 2,179 s each on 32 vCPUs (AMD EPYC, Intel Xeon).", "dielectric-dependent r²SCAN hybrid single point of the defect in the dipole's cell, with a search for lower electronic states, in our DFT code (576 atoms): 122 s on one H100.", "dielectric-dependent r²SCAN hybrid single point of the host alone in the dipole's cell, with a search for lower electronic states, in our DFT code (576 atoms): 71 s on one H200.", "r²SCAN relaxation of the host alone in the perfect supercell, with a search for lower electronic states, in our DFT code (576 atoms): 513 s on 32 vCPUs (AMD EPYC).", "r²SCAN relaxation of the defect in the perfect supercell, with a search for lower electronic states, in our DFT code, 7 runs (576 atoms): 45 to 206 s each on one H100.", "HSE06 single point of the defect in the perfect supercell, with a search for lower electronic states, in our DFT code, 4 runs (576 atoms): 74 to 268 s each on one H100.", "HSE06 single point of the host alone in the perfect supercell, with a search for lower electronic states, in our DFT code (576 atoms): 57 s on one H200.", "dielectric-dependent r²SCAN hybrid single point of the defect in the perfect supercell, with a search for lower electronic states, in our DFT code (576 atoms): 349 s on one H100.", "dielectric-dependent r²SCAN hybrid single point of the host alone in the perfect supercell, with a search for lower electronic states, in our DFT code (576 atoms): 70 s on one H200."]}